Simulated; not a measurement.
{"formula": "AsN", "space_group": "C2/m", "property": "Bader charges", "method": {"name": "r²SCAN+rVV10, with Bader's analysis of the density", "program": "our DFT code", "known_error": "In our tests on over 100 crystals, our DFT code's and VASP's mean charges of an element differed by 0.01 e in the median, and by about 0.3 e at most, in perchlorates, where our DFT code's match a calculation with all the electrons."}, "notes": ["A Bader charge is not an oxidation state: in a salt it's usually smaller, and in an alloy it also counts how the atoms share the space.", "Our own script averages the atoms' charges, and gives any maximum of the density on a bond between two like atoms of a non-metal or metalloid to those atoms.", "The remaining notes are on the crystal's structure and ground state.", "The gap in r²SCAN+rVV10 is typically 20 to 30% too narrow, by our tests."], "structure": {"cell": {"a": 6.188, "b": 3.562, "c": 9.017, "beta": 110.85}, "sites": [["As", "4i", 0.2087, 0, 0.0813], ["N", "4i", 0.0275, 0, 0.4486]], "relaxed_in": "r²SCAN+rVV10", "starting_structure": "a calculated one from the Alexandria database"}, "values": {"mean_charges_e": {"As": 0.02, "N": -0.02}, "mean_basin_volumes_Å3": {"As": 27.7, "N": 18.5}}, "ground_state": {"method": "r²SCAN+rVV10", "program": "our DFT code", "energy_above_hull_meV_per_atom": 21, "magnetic_order": "none"}, "repeats": [{"of": "Bader's analysis", "report": ["The program critic2 divided VASP's r²SCAN+rVV10 density of our DFT code's structure among the atoms by Bader's method.", "Bader charges, in e, as each element's mean: As +0.02 and N −0.02."]}], "run_times": {"this_property": ["Our DFT code, r²SCAN+rVV10 single point with Bader charges (4 atoms, 405 k-points): 11 s on 4 vCPUs (AMD EPYC)."]}}